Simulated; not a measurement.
{"formula": "Fe5Pd6Cu", "space_group": "Immm", "property": "electric field gradients and quadrupole couplings", "method": {"name": "r²SCAN", "program": "our DFT code", "known_error": "In our tests on 74 crystals, none a known magnet or with a U, 83 quadrupole couplings lay typically 10% from the measured ones, but small ones can be far off, and in four salts with nearly degenerate d orbitals Fe's Mössbauer splittings were mostly 1.6 to 3 times too large."}, "notes": ["The gradients are for atoms at rest. Vzz is the tensor's principal value of largest size. A coupling is the size of eQVzz/h, for the isotope's tabulated quadrupole moment Q (Stone, IAEA, INDC(NDS)-0833, 2021). A site's number counts its element's sites in the structure's order.", "The gradients are those of the magnetic state, whose order, uneven filling of the orbitals or slight distortion can give a site a gradient or an asymmetry that the structure's symmetry forbids. Where it makes a site's atoms differ, the largest is given. An NQR line leaves out the hyperfine field of that order, which would split it.", "The remaining notes are on the crystal's structure and ground state.", "r²SCAN puts the magnetic metals Cr, Fe and Co too low in energy beside many of their compounds, so one that has been made can seem unstable, most of all where that element is among its competing phases.", "r²SCAN can give a metal moments that are too large, or that the real one lacks, and can choose the wrong order."], "caution": "Some of these results are doubtful; see the notes after them.", "structure": {"cell": {"a": 3.866, "b": 7.301, "c": 11.614}, "sites": [["Fe", "2a", 0, 0, 0], ["Fe", "4i", 0, 0, 0.3275], ["Fe", "4j", 0.5, 0, 0.1602], ["Pd", "4h", 0, 0.241, 0.5], ["Pd", "8l", 0, 0.254, 0.167], ["Cu", "2d", 0.5, 0, 0.5]], "relaxed_in": "r²SCAN", "starting_structure": "a calculated one from the Alexandria database"}, "values": {"sites": {"Fe1": {"Vzz_1e21_V_per_m2": 2.84, "asymmetry": 0.34}, "Fe2": {"Vzz_1e21_V_per_m2": 1.13, "asymmetry": 0.5}, "Fe3": {"Vzz_1e21_V_per_m2": 6.56, "asymmetry": 0.04}, "Pd1": {"Vzz_1e21_V_per_m2": 2.95, "asymmetry": 0.71, "isotope": "105Pd", "quadrupole_coupling_size_MHz": 47.1, "highest_NQR_line_MHz": 13.1}, "Pd2": {"Vzz_1e21_V_per_m2": 3.22, "asymmetry": 0.2, "isotope": "105Pd", "quadrupole_coupling_size_MHz": 51.3, "highest_NQR_line_MHz": 15.3}, "Cu": {"Vzz_1e21_V_per_m2": -1.14, "asymmetry": 0.8, "Vzz_axis": "along b", "isotope": "63Cu", "quadrupole_coupling_size_MHz": 6.07, "highest_NQR_line_MHz": 3.34}}}, "ground_state": {"method": "r²SCAN", "program": "our DFT code", "energy_above_hull_meV_per_atom": 19, "magnetic_order": "ferromagnetic"}, "notes_on_the_results": {"notes": ["By Löwdin's projections, Cu's d orbitals hold 9.76 electrons, and dxy + dx²−y² − (dxz + dyz)/2 − dz² is 0.00, with z along the axis of Vzz. These counts move charge from anions to cations, so they compare only between sites with like neighbours, and to about 0.03 electron. A positive imbalance makes Vzz more positive, but uneven p orbitals, which aren't counted, often outweigh it.", "The gradient at Pd1 and Pd2 is what is left of large parts that cancel. In our repeats of gradients over 0.3 × 10²¹ V/m² that passed our other checks, our DFT code's and VASP's sizes differed by over a quarter at 3 of 36 sites of Pd and 12 of 55 of Pt.", "At Fe1, Fe2, Fe3, Pd1 and Pd2, a coarser mesh of k-points may change the gradient by up to a quarter, or by 0.04 × 10²¹ V/m² where it is small."]}, "run_times": {"this_property": ["Our DFT code, r²SCAN single point with electric field gradients, 2 runs (12 atoms, spin-polarised): 53 s (540 k-points) and 82 s (1,152 k-points) on 16 vCPUs (AMD EPYC).", "Our DFT code, r²SCAN single point (12 atoms, 540 k-points, spin-polarised): 57 s on 16 vCPUs (AMD EPYC).", "Together these used 51 vCPU-minutes."]}}